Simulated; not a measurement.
{"formula": "Mg4ZrPt5", "space_group": "P4/mmm", "property": "relaxed structure and formation energy", "method": {"name": "r²SCAN", "program": "our DFT code", "known_error": "On alloys and other crystals with few anions or none in our tests, it missed measured formation enthalpies by 0.05 eV per atom and volumes by 1.5% on average. Its competing phases and elements may have used any of our builds. Put on one zero, their energies agreed within 0.13 meV per atom in nine of ten, but about one magnetic run in fifty ended in another state."}, "notes": ["A learned potential took the relaxation's first steps, and DFT finished it. No distortion of lower symmetry was looked for, except any that an order of spins or orbitals brings, so the crystal may be unstable against one.", "The values with spin–orbit coupling rest on a further run, with no atom moved and the spins started along c. All the others leave it out. In our tests on six compounds, our DFT code and VASP differed by 0.01 eV per atom on average in the coupling's effect on the formation energy.", "The hull is built from a list of measured and predicted phases of these elements, in the same method. Most of those were relaxed by a learned potential and then loosely by DFT, which in a few left the potential's cell as it was.", "In our tests the cohesive energies of 22 transition metals missed by 0.4 eV per atom on average, and a compound carries its elements' errors in proportion.", "The states at the Fermi level are averaged over about 0.1 eV.", "A label such as Mg1 counts that element's sites, in the structure's order.", "The formation energy is relative to hcp Mg, ω-Zr (lower in r²SCAN than its usual form) and fcc Pt.", "Our list of phases has no other structure of this formula, so none was compared."], "caution": "Some of these results are doubtful; see the notes after them.", "values": {"formation_energy_eV_per_atom": -0.929, "energy_above_hull_meV_per_atom": 42, "cohesive_energy_eV_per_atom": 5.02, "band_gap_eV": 0.0, "states_at_fermi_level_per_eV_per_atom": 0.35, "unenhanced_sommerfeld_coefficient_mJ_per_K2_per_mol_of_atoms": 0.83, "density_g_per_cm3": 12.07, "volume_Å3_per_atom": 16.01, "magnetic_order": "antiferromagnetic", "kind_of_order_is_decided_in_this_method": false, "net_moment_μB_per_formula_unit": 0.0, "formation_energy_with_spin_orbit_eV_per_atom": -0.894, "band_gap_with_spin_orbit_eV": 0.0, "states_at_fermi_level_with_spin_orbit_per_eV_per_atom": 0.37, "dimensions_of_bonding": 3, "is_polar": false, "nearest_neighbours_Å": {"Mg–Pt": 2.72, "Zr–Pt": 2.87}, "neighbours": {"Mg1": "8 Pt (4 at 2.72 and 4 at 2.77 Å) and 4 Mg at 3.03 Å", "Mg2": "8 Pt at 2.73 Å and 4 Mg at 3.03 Å", "Zr": "8 Pt at 2.87 Å and 4 Zr at 3.03 Å [cuboctahedron]", "Pt1": "8 Mg at 2.73 Å and 4 Pt at 3.03 Å", "Pt2": "4 Mg at 2.77 Å, 4 Zr at 2.87 Å and 4 Pt at 3.03 Å", "Pt3": "8 Mg (4 at 2.72 and 4 at 2.73 Å) and 4 Pt at 3.03 Å"}, "shortest_distances_of_other_pairs_Å": {"Mg–Zr": 3.67}, "lowest_mixture_of_other_formulas": [{"formula": "MgPt", "space_group": "P4/mmm", "share_of_atoms": 0.8, "formation_energy_eV_per_atom": -0.912, "structure_is_by_analogy": true}, {"formula": "ZrPt", "space_group": "Cmcm", "share_of_atoms": 0.2, "formation_energy_eV_per_atom": -1.207, "structure_is_from": "the Materials Project"}], "energy_above_that_mixture_meV_per_atom": 42}, "structure": {"cell": {"a": 3.026, "c": 17.49}, "sites": [["Mg", "2g", 0, 0, 0.21], ["Mg", "2g", 0, 0, 0.4032], ["Zr", "1a", 0, 0, 0], ["Pt", "1d", 0.5, 0.5, 0.5], ["Pt", "2h", 0.5, 0.5, 0.1095], ["Pt", "2h", 0.5, 0.5, 0.3058]], "relaxed_in": "r²SCAN", "before_relaxation": {"source": "a calculated one from the Alexandria database", "space_group": "P4/mmm", "cell": {"a": 3.185, "c": 16.319}, "sites": [["Mg", "2g", 0, 0, 0.2117], ["Mg", "2g", 0, 0, 0.4044], ["Zr", "1a", 0, 0, 0], ["Pt", "1d", 0.5, 0.5, 0.5], ["Pt", "2h", 0.5, 0.5, 0.1097], ["Pt", "2h", 0.5, 0.5, 0.3083]]}}, "notes_on_the_results": {"notes": ["The magnetic order is undecided, since the lowest states are too close to rank with confidence. DFT often gives a metal weak moments that the real one lacks, so this one's may not be real."]}, "run_times": {"relaxation_and_ground_state": ["The learned potential PET-MAD, first guess at the structure, which DFT may not use (10 atoms): 12 s on 4 vCPUs (AMD EPYC).", "Our DFT code, r²SCAN single point, 8 runs: from 8 s (10 atoms, 196 k-points, light settings) to 33 s (20 atoms, 98 k-points, spin-polarised, light settings) on 4 vCPUs (AMD EPYC), summing to 2.4 min.", "Our DFT code, r²SCAN single point, 6 runs (spin-polarised): from 11 s (20 atoms, 128 k-points, light settings) to 64 s (40 atoms, 81 k-points, light settings) on 16 vCPUs, summing to 2.6 min.", "Our DFT code, r²SCAN relaxation, 3 runs (spin-polarised): from 17 s (10 atoms, 512 k-points, 5 steps) to 53 s (20 atoms, 256 k-points, 5 steps) on 16 vCPUs (AMD EPYC), summing to 96 s.", "Our DFT code, r²SCAN single point with band energies (20 atoms, 256 k-points, bands at 113 k-points, spin-polarised): 55 s on 16 vCPUs (Intel Xeon).", "Our DFT code, r²SCAN single point with density of states (20 atoms, 98 k-points, 784-point k-mesh for the density of states, spin-polarised): 32 s on 16 vCPUs (AMD EPYC).", "Our DFT code, r²SCAN+SOC single point with density of states (20 atoms, 98 k-points, 784-point k-mesh for the density of states): 1.8 min on 16 vCPUs (AMD EPYC).", "Together these used 2.2 vCPU-hours."]}}